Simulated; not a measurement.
{"formula": "Sc5HfIn4", "space_group": "P4/mmm", "property": "Bader charges", "method": {"name": "r²SCAN, with Bader's analysis of the density", "program": "our DFT code", "known_error": "In our tests on over 100 crystals, our DFT code's and VASP's mean charges of an element differed by 0.01 e in the median, and by about 0.3 e at most, in perchlorates, where our DFT code's match a calculation with all the electrons."}, "notes": ["Sites are numbered by element in the order of the structure's list, and are given only where an element's atoms differ by 0.05 e or more.", "A Bader charge is not an oxidation state: in a salt it's usually smaller, and in an alloy it also counts how the atoms share the space.", "Our own script averages the atoms' charges, and gives any maximum of the density on a bond between two like atoms of a non-metal or metalloid to those atoms.", "Electrons between the atoms, as in an electride, count as an atom's unless the density has a maximum there.", "The values leave out spin–orbit coupling.", "The remaining notes are on the crystal's structure and ground state.", "r²SCAN can give a metal moments that are too large, or that the real one lacks, and can choose the wrong order."], "caution": "The crystal's structure or ground state is in some doubt; see the notes after the results.", "structure": {"cell": {"a": 3.18, "c": 22.225}, "sites": [["Sc", "1a", 0, 0, 0], ["Sc", "2g", 0, 0, 0.1989], ["Sc", "2g", 0, 0, 0.398], ["Hf", "1d", 0.5, 0.5, 0.5], ["In", "2h", 0.5, 0.5, 0.0989], ["In", "2h", 0.5, 0.5, 0.2961]], "relaxed_in": "r²SCAN", "starting_structure": "a calculated one from the Alexandria database"}, "values": {"mean_charges_e": {"Sc": 1.24, "Hf": -1.21, "In": -1.25}, "charges_of_unlike_sites_e": {"Sc1": 1.26, "Sc2": 1.26, "Sc3": 1.2}, "mean_basin_volumes_Å3": {"Sc": 13.9, "Hf": 32.4, "In": 30.8}}, "ground_state": {"method": "r²SCAN", "program": "our DFT code", "energy_above_hull_meV_per_atom": 39, "magnetic_order": "antiferromagnetic", "kind_of_order_is_decided_in_this_method": false}, "notes_on_the_results": {"notes": ["The remaining notes are on the crystal's structure and ground state.", "The magnetic order is undecided, since the lowest states are too close to rank with confidence."]}, "run_times": {"this_property": ["Our DFT code, r²SCAN single point with Bader charges (20 atoms, 242 k-points, spin-polarised): 72 s on 16 vCPUs (AMD EPYC)."]}}